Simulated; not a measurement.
{"series": "Capture at the (+1/0) level of interstitial C, in several hosts", "what_changes": "the host", "about": "These values are gathered from the members' own records, and the series may have further members that aren't given here. A pair of members is compared in the methods that have both. The methods disagree on it if two put it in opposite orders, each by more than any stated margin, and it's otherwise too close to tell if one is within that margin. Signs are counted likewise. A percentage is null where the mean size is within the margin. Agreement between methods doesn't show that they're right.", "quantities": [{"quantity": "the level above the valence band, in eV", "methods_and_checks": ["DFT, in supercells of 120 to 224 sites, with the screened hybrid HSE06, r²SCAN with 1/ε∞ of exact exchange (DD-r²SCAN), the middle-range hybrid HISS and plain r²SCAN. Each has its own band edges and its own curves, along the line between the two charges' minima. A small v is a vacancy. HSE06's levels passed their lab check, missing 55 measured ones, mostly in Si, Ge and GaN, by 0.13 eV on average (10% of the gap), while HISS's and r²SCAN's failed it. HSE06's differences within a host missed by 0.14 eV, nearly their own mean size, its only three in oxides were about 0.4 eV too shallow, and no gate oxide or silicon nitride was checked."], "members": [{"member": "C_i in germanium", "note": "Its own record has further notes.", "HSE06": 0.3, "DD-r²SCAN": 0.3}, {"member": "C_i in SiGe, ordered as zinc blende (the real alloy is random)", "HSE06": 0.26, "DD-r²SCAN": 0.27, "HISS": 0.45, "r²SCAN": 0.11}, {"member": "C_i in silicon", "HSE06": 0.32, "DD-r²SCAN": 0.33, "HISS": 0.51, "r²SCAN": 0.13}, {"member": "C_i in 3C-SiC", "note": "Its own record has further notes.", "HSE06": 1.74, "DD-r²SCAN": 1.77, "HISS": 1.91, "r²SCAN": 1.31}, {"member": "C_i in 4H-SiC", "note": "Its own record has further notes.", "HSE06": 1.56, "DD-r²SCAN": 1.6, "HISS": 1.74}, {"member": "C_i in diamond", "note": "Its own record has further notes.", "HSE06": 1.1, "DD-r²SCAN": 1.05, "r²SCAN": 0.58}, {"member": "C_i in monoclinic ZrO₂", "note": "+1 is never the stable charge. 0 is never the stable charge.", "HSE06": 3.63, "DD-r²SCAN": 4.07, "HISS": 4.29, "r²SCAN": 2.87}, {"member": "C_i in wurtzite AlN", "note": "Its own record has further notes.", "HSE06": 2.82, "DD-r²SCAN": 3.23, "HISS": 3.26, "r²SCAN": 2.22}, {"member": "C_i in monoclinic HfO₂", "HSE06": 3.67, "DD-r²SCAN": 4.2, "HISS": 4.35, "r²SCAN": 2.88}, {"member": "C_i in α-quartz SiO₂", "note": "+1 is never the stable charge. Its own record has further notes. The search for starts, in HSE06 or r²SCAN, met a state well under its own lowest C_i(+1), at this charge or another, in which the host had rearranged further or another defect had formed. That state wasn't taken as a start.", "HSE06": 2.55, "DD-r²SCAN": 4.25, "HISS": 3.16, "r²SCAN": 1.8}]}, {"quantity": "the mean of the two charges' relaxation energies, in eV", "methods_and_checks": ["DFT, in supercells of 120 to 224 sites, with the screened hybrid HSE06, r²SCAN with 1/ε∞ of exact exchange (DD-r²SCAN), the middle-range hybrid HISS and plain r²SCAN. Each has its own band edges and its own curves, along the line between the two charges' minima. A small v is a vacancy. These missed their lab check: 20 in HSE06, mostly in GaN, were too large by 0.17 eV on average (53% of their mean), as an offset and not a factor, though changes within a host were good to 28%."], "members": [{"member": "C_i in germanium", "note": "Its own record has further notes."}, {"member": "C_i in SiGe, ordered as zinc blende (the real alloy is random)", "HSE06": 0.11, "DD-r²SCAN": 0.11, "r²SCAN": 0.09}, {"member": "C_i in silicon", "HSE06": 0.11, "DD-r²SCAN": 0.1, "r²SCAN": 0.08}, {"member": "C_i in 3C-SiC", "note": "Its own record has further notes.", "HSE06": 0.53, "HISS": 0.61, "r²SCAN": 0.44}, {"member": "C_i in 4H-SiC", "note": "Its own record has further notes.", "HSE06": 0.48, "HISS": 0.51, "r²SCAN": 0.42}, {"member": "C_i in diamond", "note": "Its own record has further notes.", "DD-r²SCAN": 0.21}, {"member": "C_i in monoclinic ZrO₂", "note": "+1 is never the stable charge. 0 is never the stable charge.", "HSE06": 1.36, "DD-r²SCAN": 1.42, "HISS": 1.5, "r²SCAN": 1.27}, {"member": "C_i in wurtzite AlN", "note": "Its own record has further notes.", "DD-r²SCAN": 1.11, "HISS": 1.14, "r²SCAN": 1.02}, {"member": "C_i in monoclinic HfO₂", "HSE06": 1.5, "DD-r²SCAN": 1.59, "HISS": 1.64, "r²SCAN": 1.45}, {"member": "C_i in α-quartz SiO₂", "note": "+1 is never the stable charge. Its own record has further notes.", "r²SCAN": 1.18}]}, {"quantity": "the classical barrier to capturing an electron, in eV, where the level is in the gap and the curves give one under 2.5", "methods_and_checks": ["DFT, in supercells of 120 to 224 sites, with the screened hybrid HSE06, r²SCAN with 1/ε∞ of exact exchange (DD-r²SCAN), the middle-range hybrid HISS and plain r²SCAN. Each has its own band edges and its own curves, along the line between the two charges' minima. A small v is a vacancy. These missed their lab check: half of 16 in HSE06 were 0.12 to 2.3 eV where the measured activation energy is under 0.09, so a high one doesn't show that the real capture is slow."], "members": [{"member": "C_i in germanium", "note": "Its own record has further notes. HSE06's is not found, as the level stops moving."}, {"member": "C_i in SiGe, ordered as zinc blende (the real alloy is random)"}, {"member": "C_i in silicon"}, {"member": "C_i in 3C-SiC", "note": "Its own record has further notes. DD-r²SCAN's rests on an extended curve.", "HSE06": 0.0, "DD-r²SCAN": 0.04, "HISS": 0.02, "r²SCAN": 0.0}, {"member": "C_i in 4H-SiC", "note": "Its own record has further notes. DD-r²SCAN's, HISS's and r²SCAN's rest on an extended curve."}, {"member": "C_i in diamond", "note": "Its own record has further notes. HSE06's is not found, as the level stops moving."}, {"member": "C_i in monoclinic ZrO₂", "note": "+1 is never the stable charge. 0 is never the stable charge.", "HSE06": 0.02, "DD-r²SCAN": 0.06, "HISS": 0.02, "r²SCAN": 0.0}, {"member": "C_i in wurtzite AlN", "note": "Its own record has further notes.", "HSE06": 1.58, "r²SCAN": 1.58}, {"member": "C_i in monoclinic HfO₂", "HSE06": 0.06, "HISS": 0.05, "r²SCAN": 0.02}, {"member": "C_i in α-quartz SiO₂", "note": "+1 is never the stable charge. Its own record has further notes. HSE06's is over 2.5. r²SCAN's rests on an extended curve."}]}, {"quantity": "the classical barrier to capturing a hole, in eV, where the level is in the gap and the curves give one under 2.5", "methods_and_checks": ["DFT, in supercells of 120 to 224 sites, with the screened hybrid HSE06, r²SCAN with 1/ε∞ of exact exchange (DD-r²SCAN), the middle-range hybrid HISS and plain r²SCAN. Each has its own band edges and its own curves, along the line between the two charges' minima. A small v is a vacancy. These missed their lab check: half of 16 in HSE06 were 0.12 to 2.3 eV where the measured activation energy is under 0.09, so a high one doesn't show that the real capture is slow."], "members": [{"member": "C_i in germanium", "note": "Its own record has further notes. HSE06's and DD-r²SCAN's rest on an extended curve.", "HSE06": 0.0, "DD-r²SCAN": 0.0, "r²SCAN": 0.0}, {"member": "C_i in SiGe, ordered as zinc blende (the real alloy is random)", "note": "r²SCAN's rests on an extended curve.", "HSE06": 0.07, "DD-r²SCAN": 0.09, "r²SCAN": 0.0}, {"member": "C_i in silicon", "note": "DD-r²SCAN's and r²SCAN's rest on an extended curve.", "r²SCAN": 0.01}, {"member": "C_i in 3C-SiC", "note": "Its own record has further notes. HSE06's, DD-r²SCAN's, HISS's and r²SCAN's rest on an extended curve."}, {"member": "C_i in 4H-SiC", "note": "Its own record has further notes. HSE06's and DD-r²SCAN's rest on an extended curve."}, {"member": "C_i in diamond", "note": "Its own record has further notes. HSE06's is not found, as the level stops moving."}, {"member": "C_i in monoclinic ZrO₂", "note": "+1 is never the stable charge. 0 is never the stable charge. HSE06's, DD-r²SCAN's and HISS's rest on an extended curve."}, {"member": "C_i in wurtzite AlN", "note": "Its own record has further notes. HSE06's, DD-r²SCAN's and r²SCAN's rest on an extended curve.", "DD-r²SCAN": 1.13, "HISS": 1.04, "r²SCAN": 0.39}, {"member": "C_i in monoclinic HfO₂", "note": "HSE06's, DD-r²SCAN's and HISS's rest on an extended curve."}, {"member": "C_i in α-quartz SiO₂", "note": "+1 is never the stable charge. Its own record has further notes."}]}]}